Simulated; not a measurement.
{"formula": "HfRh4Zn2Ge", "space_group": "P4/mmm", "property": "relaxed structure and formation energy", "method": {"name": "r²SCAN", "program": "dft", "known_error": "On alloys and other crystals with few anions or none in our tests, it missed measured formation enthalpies by 0.05 eV per atom and volumes by 1.5% on average. Its competing phases and elements may have used one too. Put on one zero, their energies agreed within 0.13 meV per atom in nine of ten, but about one magnetic run in fifty ended in another state."}, "notes": ["A learned potential took the relaxation's first steps, and DFT finished it. No distortion of lower symmetry was looked for, except any that an order of spins or orbitals brings, so the crystal may be unstable against one.", "The values with spin–orbit coupling rest on a further run, with no atom moved. All the others leave it out.", "The hull is built from a list of measured and predicted phases of these elements, in the same method. Most of those were relaxed by a learned potential and then loosely by DFT, which in a few left the potential's cell as it was.", "In our tests the cohesive energies of 22 transition metals missed by 0.4 eV per atom on average, and a compound carries its elements' errors in proportion.", "The states at the Fermi level are averaged over about 0.1 eV.", "A label such as Zn1 counts that element's sites, in the structure's order.", "The formation energy is relative to hcp Hf, fcc Rh, hcp Zn and diamond Ge.", "Our list of phases has no other structure of this formula, so none was compared."], "structure": {"cell": {"a": 4.211, "c": 6.417}, "sites": [["Hf", "1a", 0, 0, 0], ["Rh", "4i", 0, 0.5, 0.2664], ["Zn", "1b", 0, 0, 0.5], ["Zn", "1c", 0.5, 0.5, 0], ["Ge", "1d", 0.5, 0.5, 0.5]], "relaxed_in": "r²SCAN", "before_relaxation": {"source": "a calculated one from the Open Quantum Materials Database", "space_group": "P4/mmm", "cell": {"a": 4.268, "c": 6.429}, "sites": [["Hf", "1a", 0, 0, 0], ["Rh", "4i", 0, 0.5, 0.2649], ["Zn", "1b", 0, 0, 0.5], ["Zn", "1c", 0.5, 0.5, 0], ["Ge", "1d", 0.5, 0.5, 0.5]]}}, "values": {"formation_energy_eV_per_atom": -0.75, "energy_above_hull_meV_per_atom": 0, "cohesive_energy_eV_per_atom": 5.12, "band_gap_eV": 0.0, "states_at_fermi_level_per_eV_per_atom": 0.2, "unenhanced_sommerfeld_coefficient_mJ_per_K2_per_mol_of_atoms": 0.47, "density_g_per_cm3": 11.58, "volume_Å3_per_atom": 14.23, "magnetic_order": "none", "formation_energy_with_spin_orbit_eV_per_atom": -0.749, "band_gap_with_spin_orbit_eV": 0.0, "states_at_fermi_level_with_spin_orbit_per_eV_per_atom": 0.21, "dimensions_of_bonding": 3, "is_polar": false, "nearest_neighbours_Å": {"Rh–Ge": 2.58, "Rh–Zn": 2.58, "Hf–Rh": 2.71}, "neighbours": {"Hf": "8 Rh at 2.71 Å and 6 Zn (4 at 2.98 and 2 at 3.21 Å)", "Rh": "4 Zn (2 at 2.58 and 2 at 2.71 Å), 2 Ge at 2.58 Å, 2 Hf at 2.71 Å and 5 Rh (4 at 2.98 and 1 at 3.00 Å)", "Zn1": "8 Rh at 2.58 Å, 4 Ge at 2.98 Å and 2 Hf at 3.21 Å", "Zn2": "8 Rh at 2.71 Å and 4 Hf at 2.98 Å", "Ge": "8 Rh at 2.58 Å and 4 Zn at 2.98 Å"}, "lowest_mixture_of_other_formulas": [{"formula": "Rh3Zn2Ge", "space_group": "P-3m1", "share_of_atoms": 0.494, "formation_energy_eV_per_atom": -0.575, "structure_is_by_analogy": true}, {"formula": "HfRh2Zn", "space_group": "Fm-3m", "share_of_atoms": 0.341, "formation_energy_eV_per_atom": -0.9, "structure_is_from": "the Materials Project"}, {"formula": "Hf4Rh7Ge6", "space_group": "Im-3m", "share_of_atoms": 0.097, "formation_energy_eV_per_atom": -0.866, "structure_is_by_analogy": true}, {"formula": "Hf2Rh5Ge", "space_group": "Pbam", "share_of_atoms": 0.068, "formation_energy_eV_per_atom": -0.948, "structure_is_from": "Alexandria"}], "energy_above_that_mixture_meV_per_atom": -11}, "notes_on_the_results": {"notes": ["No lower state came from starting with parallel spins.", "Its electrons could fill whole bands, but these overlap the next by at least 1.26 eV."]}, "run_times": {"relaxation_and_ground_state": ["The learned potential PET-MAD, first guess at the structure, which DFT may not use (8 atoms): 13 s on 4 vCPUs (AMD EPYC).", "r²SCAN single point, 5 runs (8 atoms): from 10 s (294 k-points, light settings) to 17 s (720 k-points) on 4 vCPUs (AMD EPYC), summing to 67 s.", "r²SCAN relaxation (8 atoms, 384 k-points, 4 steps): 17 s on 4 vCPUs (AMD EPYC).", "r²SCAN single point with band energies (8 atoms, 384 k-points, bands at 186 k-points): 24 s on 4 vCPUs (AMD EPYC).", "r²SCAN single point with density of states (8 atoms, 245 k-points, 1,960-point k-mesh for the density of states): 15 s on 4 vCPUs (AMD EPYC).", "r²SCAN+SOC single point with density of states (8 atoms, 245 k-points, 1,960-point k-mesh for the density of states): 25 s on 16 vCPUs (AMD EPYC).", "Together these used 16 vCPU-minutes."]}}